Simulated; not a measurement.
{"formula": "MnSbO4", "space_group": "I4_1md", "property": "band gap and magnetic moments under pressure", "method": {"name": "r²SCAN+U (U = 1.7 eV on Mn), from cells of slightly less and more volume with the shape and atoms relaxed, at 0 K", "program": "dft", "known_error": "In our tests of r²SCAN on nine mostly stiff crystals without moments, the gap's dE/d ln V was on average 1.0 eV from the measured one and its dE/dP 7 meV per GPa, though a soft crystal's error per GPa can be many times that, and those tests say nothing of a magnet's slopes."}, "notes": ["The slopes leave out spin–orbit coupling, which can change them.", "The remaining notes are on the crystal's structure and ground state.", "In our tests on oxides, the gap in r²SCAN with a U missed measured ones by 0.5 eV on average, and was about as often too wide as too narrow.", "r²SCAN+U can choose the wrong magnetic order, or give one to a crystal that really has none."], "caution": "Some of these results are doubtful; see the notes after them.", "values": {"gap_slope_with_pressure_meV_per_GPa": -1.3, "gap_slope_with_log_volume_eV": 0.26, "least_direct_gap_slope_with_log_volume_eV": null, "log_moment_slope_with_log_volume": 0.37, "hydrostatic_bulk_modulus_GPa": 197}, "structure": {"cell": {"a": 6.464, "c": 6.311}, "sites": [["Mn", "4a", 0, 0, 0], ["Sb", "4a", 0, 0, 0.4839], ["O", "8b", 0, 0.202, 0.2487], ["O", "8b", 0, 0.1926, 0.7307]], "relaxed_in": "r²SCAN+U (U = 1.7 eV on Mn)", "starting_structure": "a calculated one from the Alexandria database"}, "ground_state": {"method": "r²SCAN+U", "program": "dft", "energy_above_hull_meV_per_atom": 12, "band_gap_eV": 0.27, "band_gap_with_spin_orbit_eV": 0.26, "magnetic_order": "ferromagnetic"}, "notes_on_the_results": {"notes": ["With 1% less and more volume (steps of 0.01 in ln V), and the shape and atoms relaxed, in the same magnetic order, the pressure changes by +2.03 and −1.92 GPa, which is a bulk modulus of 197 GPa. Each 1% of volume changes a by 0.39% and c by 0.22%.", "The r²SCAN+U gap changes by −1 meV when squeezed and by +4 meV when stretched, so dE/d ln V is 0.26 eV and dE/dP is −1.3 meV per GPa. The two sides differ, so that slope is rough.", "The least direct gap changes by +11 meV when squeezed and by +4 meV when stretched. Those make no single slope. The squeezed side alone gives a dE/d ln V of −1.05 eV and the stretched side 0.38, and neither counts as a result.", "The integral of the spin density's size, which is 0.71 μB per atom, changes by −0.36% when squeezed and by +0.38% when stretched, so d ln m/d ln V is 0.37. The net moment doesn't change.", "A slope of under 1 eV in the volume is within the method's error, so even its sign is unsure.", "The remaining notes are on the crystal's structure and ground state.", "The crystal lies 12 meV per atom above another structure of this formula, one built by analogy with a form of CrSbO₄, in space group Cmmm.", "The gap depends on the magnetic order: on the k-points of the final runs in r²SCAN+U, an order with opposed spins at +6.5 meV per Mn has a gap about 0.4 eV wider than the given order's.", "A distortion to a lower symmetry strains the crystal by up to 1.5% and shifts atoms by up to 0.04 Å, which is averaged out in the structure that is given.", "r²SCAN+U can leave a compound of trivalent Mn without a gap, and in another magnetic order, where the real one is an insulating antiferromagnet.", "The search for its ground state included starts in which octahedra of Mn had been given a Jahn–Teller distortion, and the lowest state came from those. Other distortions weren't searched for, so the crystal may be unstable against one.", "Its competing phases had fewer starts in their searches, so one with Mn may have a lower state too, which would raise the energy above the hull."]}, "run_times": {"this_property": ["r²SCAN+U relaxation in a fixed cell, 9 runs (12 atoms, 288 k-points, spin-polarised): from 36 s (1 step) to 1.7 min (4 steps) on 16 vCPUs (Intel Xeon), summing to 11 min.", "r²SCAN+U single point with band energies, 3 runs (12 atoms, 288 k-points, spin-polarised): from 39 s (bands at 261 k-points) to 40 s (bands at 255 k-points) on 16 vCPUs (Intel Xeon), summing to 2.0 min.", "Together these used 3.6 vCPU-hours."]}}